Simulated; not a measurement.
{"formula": "Cs2HfAt6", "space_group": "Fm-3m", "property": "refractive index and optical absorption", "method": {"name": "r²SCAN with spin–orbit coupling, by independent particles, with the shift that would give HSE06's gap without the coupling, and without excitons, local fields or phonons", "program": "dft", "known_error": "In our tests it missed 15 measured gaps of compounds of Tl, Pb or Bi by 0.4 eV on average, mostly too low, and eight refractive indices were 4% too high."}, "notes": ["Each transition is smeared by 0.1 eV, which limits how well an onset is placed.", "The remaining notes are on the crystal's structure and ground state.", "Nearly all the compounds of At from which the hull is built are copies of like elements' compounds, so a missing competing phase is likelier than usual.", "Spin–orbit coupling, left out unless a result names it, is strong in At. In our r²SCAN tests it raised four astatides' formation energies by 0.2 eV per At atom, lowered KAtF₄'s by as much, and narrowed the astatides' gaps by up to 0.9 eV.", "The gap in r²SCAN+rVV10 is typically 20 to 30% too narrow, by our tests.", "With spin–orbit coupling a gap in r²SCAN+rVV10 is usually too narrow, so it needn't be nearer the real one than the gap without."], "caution": "Some of these results are doubtful; see the notes after them.", "values": {"refractive_index_at_long_wavelengths": 2.32, "electronic_permittivity": 5.4, "refractive_index_at_589_nm": 2.95, "abbe_number": null, "onset_of_direct_absorption_at_1_per_μm_eV": 1.93, "onset_above_band_gap_eV": 0.01, "onset_of_direct_absorption_at_10_per_μm_eV": 2.2, "direct_absorption_at_589_nm_per_μm": 5.3, "efficiency_of_an_ideal_solar_cell_0.5_μm_thick_by_direct_absorption_percent": 23.7}, "structure": {"cell": {"a": 11.868}, "sites": [["Cs", "8c", 0.25, 0.25, 0.25], ["Hf", "4a", 0, 0, 0], ["At", "24e", 0.2479, 0, 0]], "relaxed_in": "r²SCAN+rVV10", "starting_structure": "a guess, made by putting other elements into another crystal's structure, with its cell estimated from like compounds, by learned potentials and a fit to DFT's volumes"}, "ground_state": {"method": "r²SCAN+rVV10", "program": "dft", "energy_above_hull_meV_per_atom": 0, "magnetic_order": "none"}, "notes_on_the_results": {"notes": ["Every transition is moved up by 0.52 eV, which without the coupling would make the least direct gap 2.57 eV, as in HSE06. The coupling narrows r²SCAN's least direct gap by 0.65 eV, to 1.40 eV, which the shift makes 1.93 eV. The band gap is taken as 1.93 eV too, since the change in r²SCAN's would leave the one in HSE06 at 1.93 eV, above that direct gap.", "The absorption at 589 nm is rough: near that height above the edge, a sum on this k-mesh without the coupling is up to 60% off the converged absorption. The absorption that is given below without the coupling is the converged one.", "Up to 9 eV, the mean ε₂, smoothed by 0.1 eV, has 6 peaks, of which the lowest in energy and the most prominent are 4.5 at 2.5 eV, 3.3 at 4.8 eV, 5.8 at 6.2 eV and 4.5 at 7.4 eV.", "Light of 589 nm lies above the direct gap, so the index there is the real part of a complex one, which we haven't tested and which can change fast with the wavelength. The index doesn't rise from 656 nm to 486, where it is 2.74 and 2.57, so it has no Abbe number.", "Sunlight (AM1.5G) offers 16.3 mA/cm² above the band gap of 1.93 eV, of which a film 500 nm thick on a mirror, with no reflection at its front, absorbs 15.9. With only the radiative loss of a perfect absorber with that gap, a film's efficiency would be 23.7%.", "Without the coupling, by the same functional and shift, absorption would reach 1 per μm at 2.68 eV, which is 0.13 eV above its band gap of 2.55 eV; the index at 589 nm would be 2.45; a film's efficiency would be 9.2%."]}, "run_times": {"this_property": ["r²SCAN single point, 2 runs (9 atoms): 8 s (3×3×3 k-mesh) and 15 s (5×5×5 k-mesh) on 4 vCPUs (Intel Xeon).", "r²SCAN single point with band energies, 2 runs (9 atoms, 3×3×3 k-mesh): 18 s (bands at 15 k-points) and 22 s (bands at 22 k-points) on 4 vCPUs (Intel Xeon).", "HSE06 single point with band energies (9 atoms, 3×3×3 k-mesh, bands at 3 k-points): 38 s on 16 vCPUs (Intel Xeon).", "r²SCAN+SOC single point with band energies (9 atoms, 3×3×3 k-mesh, with a search for the band edges over many further k-points): 2.8 min on 16 vCPUs (Intel Xeon).", "r²SCAN+SOC single point with independent-particle optics (9 atoms, 4×4×4 k-mesh, 20×20×20 k-mesh for the optics, 148 empty bands): 52 min on 32 vCPUs (Intel Xeon).", "r²SCAN single point with independent-particle optics (9 atoms, 4×4×4 k-mesh, 20×20×20 k-mesh for the optics, 74 empty bands): 5.4 min on 16 vCPUs (Intel Xeon).", "r²SCAN single point with independent-particle optics (9 atoms, 4×4×4 k-mesh, 74 empty bands, k·p interpolation between the k-points): 4.5 min on 4 vCPUs (Intel Xeon).", "Together these used 30 vCPU-hours."]}}